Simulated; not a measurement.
{"formula": "Zr6Co2Al", "space_group": "Immm", "property": "electric field gradients and quadrupole couplings", "method": {"name": "r²SCAN", "program": "dft", "known_error": "In our tests on 74 crystals, none a known magnet or with a U, 83 quadrupole couplings lay typically 10% from the measured ones, but small ones can be far off, and in four salts with nearly degenerate d orbitals Fe's Mössbauer splittings were mostly 1.6 to 3 times too large."}, "notes": ["The gradients are for atoms at rest. Vzz is the tensor's principal value of largest size. A coupling is the size of eQVzz/h, for the isotope's tabulated quadrupole moment Q (Stone, IAEA, INDC(NDS)-0833, 2021). A site's number counts its element's sites in the structure's order.", "The gradients are those of the magnetic state, whose order, uneven filling of the orbitals or slight distortion can give a site a gradient or an asymmetry that the structure's symmetry forbids. Where it makes a site's atoms differ, the largest is given. An NQR line leaves out the hyperfine field of that order, which would split it.", "The remaining notes are on the crystal's structure and ground state.", "r²SCAN puts the magnetic metals Cr, Fe and Co too low in energy beside many of their compounds, so one that has been made can seem unstable, most of all where that element is among its competing phases."], "caution": "The crystal's structure or ground state is in some doubt; see the notes after the results.", "structure": {"cell": {"a": 8.547, "b": 8.606, "c": 9.635}, "sites": [["Zr", "8l", 0, 0.2983, 0.2334], ["Zr", "8m", 0.1961, 0, 0.1718], ["Zr", "8n", 0.2991, 0.3179, 0], ["Co", "4g", 0, 0.1568, 0], ["Co", "4i", 0, 0, 0.3686], ["Al", "2b", 0, 0.5, 0.5], ["Al", "2d", 0.5, 0, 0.5]], "relaxed_in": "r²SCAN", "starting_structure": "a calculated one from the Alexandria database"}, "values": {"sites": {"Zr1": {"Vzz_1e21_V_per_m2": 6.39, "asymmetry": 0.51, "isotope": "91Zr", "quadrupole_coupling_size_MHz": 27.2, "highest_NQR_line_MHz": 7.8}, "Zr2": {"Vzz_1e21_V_per_m2": 3.26, "asymmetry": 0.78, "isotope": "91Zr", "quadrupole_coupling_size_MHz": 13.9, "highest_NQR_line_MHz": 3.81}, "Zr3": {"Vzz_1e21_V_per_m2": -10.3, "asymmetry": 0.74, "isotope": "91Zr", "quadrupole_coupling_size_MHz": 43.7, "highest_NQR_line_MHz": 12.1}, "Co1": {"Vzz_1e21_V_per_m2": -4.22, "asymmetry": 0.42, "isotope": "59Co", "quadrupole_coupling_size_MHz": 42.9, "highest_NQR_line_MHz": 9.03}, "Co2": {"Vzz_1e21_V_per_m2": 4.94, "asymmetry": 0.03, "isotope": "59Co", "quadrupole_coupling_size_MHz": 50.2, "highest_NQR_line_MHz": 10.7}, "Al1": {"Vzz_1e21_V_per_m2": 0.42, "asymmetry": 0.4, "Vzz_axis": "along b", "isotope": "27Al", "quadrupole_coupling_size_MHz": 1.48, "highest_NQR_line_MHz": 0.432}, "Al2": {"Vzz_1e21_V_per_m2": 0.32, "asymmetry": 0.04, "Vzz_axis": "along a", "isotope": "27Al", "quadrupole_coupling_size_MHz": 1.12, "highest_NQR_line_MHz": 0.335}}}, "ground_state": {"method": "r²SCAN", "program": "dft", "energy_above_hull_meV_per_atom": 95, "magnetic_order": "antiferromagnetic", "kind_of_order_is_decided_in_this_method": false}, "notes_on_the_results": {"notes": ["By Löwdin's projections, Al1's p orbital along the axis of Vzz holds 0.91 electrons, and the two across it 0.92 each on average; Al2's p orbital along the axis of Vzz holds 0.90 electrons, and the two across it 0.91 each on average. These counts move charge from anions to cations, so they compare only between sites with like neighbours, and to about 0.03 electron. In our tests an imbalance of under 0.2 electron followed the gradient poorly.", "At Zr1, Zr2, Zr3, Co1 and Co2, a coarser mesh of k-points may change the gradient by up to a quarter, or by 0.04 × 10²¹ V/m² where it is small.", "The remaining notes are on the crystal's structure and ground state.", "The magnetic order is undecided, since the lowest states are too close to rank with confidence. DFT often gives a metal weak moments that the real one lacks, so this one's may not be real."]}, "run_times": {"this_property": ["r²SCAN single point with electric field gradients, 2 runs (18 atoms, spin-polarised): 3.9 min (256 k-points) and 7.4 min (576 k-points) on 16 vCPUs (Intel Xeon).", "r²SCAN single point (18 atoms, 256 k-points, spin-polarised): 4.6 min on 16 vCPUs (Intel Xeon).", "Together these used 4.3 vCPU-hours."]}}